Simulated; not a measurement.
{"fragment": "cyclo[C(CH)CCHCHCH]", "formula": "C6H4", "face": "PtSi(011)", "about": "Part of a network of reactions for the thermal atomic layer deposition of PtSi on itself. The slab was cut from the crystal at rev-vdW-DF2's lattice (a = 5.657, b = 3.626, c = 5.967 Å), and is 8.2 Å thick, with its lowest 50% of atoms held and Si outermost. In rev-vdW-DF2 it had the lowest surface energy of 37 endings of 9 low-index faces that aren't polar, each in its smallest cell, at chemical potentials midway between those of the film's equilibria with its two neighbouring solids. In rev-vdW-DF2's tests of this slab with Cl, CO and an adatom, a finer k-mesh than the energies' moved an energy of adsorption by up to 0.02 eV (1.4%), and more held layers by 0.11 eV (9.7%), where the percentages are of those energies' mean size.", "method": "Plane-wave PAW DFT. rev-vdW-DF2 made the structures and vibrations, from starts that learned potentials proposed, and r²SCAN+rVV10, optB88-vdW and RPBE are single points on those structures. optB88-vdW is close kin to rev-vdW-DF2, so their agreement shows little, and RPBE has no dispersion, so it binds large fragments too weakly. A star marks what is adsorbed. Each fragment is alone in its cell on a clean face, where a film that grows is crowded and rough. Energies are electronic, with no zero-point energy unless they say so. The slab is Pt48Si48, with its lowest 48 atoms held, in a cell of 1.58 nm² by 27.5 Å, with a dipole correction. Its k-mesh is 2×2 shifted for structures and 2×2 shifted for energies, which are extrapolated from a Gaussian smearing of 0.2 eV. Each energy had a search for lower electronic states. rev-vdW-DF2's also tested for a magnet, and the other methods have spin only where it found one. Free molecules and solids were relaxed in rev-vdW-DF2 too, in cells and meshes of their own, and each method has one cutoff for them and the slab. Atoms count as bonded within 1.22 times the sum of their covalent radii plus 0.1 Å, and hollows of different stacking aren't told apart. Wavenumbers are with the slab held still, so by the reduced mass the stretch of a bond to one of its atoms is too low, by up to about half where that atom is much the lighter.", "search": "The learned potential PET-MAD relaxed 112 starts, which were made by docking it at random sites. It then tried 96 changes to the lowest. Another learned potential relaxed 144 more starts. DFT relaxed 2 of the proposed structures.", "known_errors": ["Against 9 binding energies of H, O and small molecules on Ru, Rh and Ir, derived from measurements, the mean absolute error was 0.33 eV (29% of the mean size) in rev-vdW-DF2, 0.49 (43%) in r²SCAN+rVV10, 0.33 (29%) in optB88-vdW and 0.29 (25%) in RPBE. In rev-vdW-DF2, all of them were too strong. RPBE's error is mostly that of NH₃ and two alkanes, which it binds too weakly or not at all. In rev-vdW-DF2, 7 differences between them of over 0.2 eV (0.61 on average) were 25% off, and 100% had the right sign. So rev-vdW-DF2 missed our pass mark (0.2 eV and 25%, with differences under 50% off and 85% right in sign). Trends between faces are barely tested. No measured case had a halogen, a precursor or a large ligand, or was on Mo or a compound.", "A random 75 early fragments were searched again, about three times as hard and from another seed. In rev-vdW-DF2 that found a state over 0.1 eV lower (3% of a mean formation energy) in 6 of them, by at most 0.8 eV. The larger ones among them had had about 50 to 65 starts on PET-MAD, where later ones have 112."], "first_starts_that_became_something_else_on_PET-MAD": {"[CH]1[CH][C]2[CH][C]2[CH]1*": 1, "cyclo[C(CH)CCHCCH2]*": 1}, "formation_energy_eV": {"reaction": "6 CH4(g) → cyclo[C(CH)CCHCHCH]* + 10 H2(g)", "rev-vdW-DF2": 6.66, "r²SCAN+rVV10": 7.34, "optB88-vdW": 6.54, "RPBE": 7.87, "range": "1.33 eV, 19% of their mean size (0.80 eV without RPBE)", "signs": "agree"}, "in_rev-vdW-DF2": {"bonded": "C to 1 Si (×2)", "bonds_to_the_slab_Å": {"C1–Si(s)": [1.87], "C4–Si(s)": [1.84]}, "own_bonds_Å": {"C1–C3": 1.37, "C3–C4": 1.5, "C4–C5": 1.37, "C5–C7": 1.46, "C3–C9": 1.46, "C7–C9": 1.36}, "bader_charge_e": -1.34, "bader_charges_e": {"C1": -0.7, "C3": 0.01, "C4": -0.75, "C5": -0.02, "C7": -0.03, "C9": -0.03}, "work_function_eV": {"clean": 5.07, "with_it": 4.62}, "largest_move_of_a_slab_atom_Å": 0.12, "structure_Å": "C1 0.00 0.00 1.76; H2 0.65 0.55 2.45; C3 -0.95 -0.80 2.34; C4 -2.00 -1.69 1.74; C5 -2.71 -2.21 2.79; H6 -3.55 -2.90 2.70; C7 -2.19 -1.70 4.05; H8 -2.58 -1.96 5.03; C9 -1.14 -0.88 3.79; H10 -0.52 -0.34 4.50; Si(s) 0.18 0.36 -0.07; Si(s) -2.18 -2.10 -0.05"}, "run_times": ["a search for a fragment's poses with the learned potential PET-MAD (106 atoms): 808 s on 16 vCPUs (AMD EPYC).", "relaxations with a learned potential, and not DFT (106 atoms): 21 s on one shared H100.", "rev-vdW-DF2 relaxation of a slab, 3 runs (96 to 106 atoms): 43 to 451 s each on 16 vCPUs (AMD EPYC, Intel Xeon).", "rev-vdW-DF2 single point on a slab, with a search for lower electronic states, 3 runs (96 to 106 atoms): 36 to 480 s each on 16 vCPUs (AMD EPYC, Intel Xeon).", "r²SCAN+rVV10 single point on a slab, with a search for lower electronic states, 2 runs (96 to 106 atoms): 139 to 201 s each on 16 vCPUs (AMD EPYC).", "optB88-vdW single point on a slab, with a search for lower electronic states, 2 runs (96 to 106 atoms): 39 to 102 s each on 16 vCPUs (AMD EPYC, Intel Xeon).", "RPBE single point on a slab, with a search for lower electronic states, 2 runs (96 to 106 atoms): 25 to 74 s each on 16 vCPUs (AMD EPYC, Intel Xeon).", "rev-vdW-DF2 force constants of an adsorbate by finite differences in the DFT code, 2 runs (106 atoms): 1,505 to 1,559 s each on 16 vCPUs (Intel Xeon)."]}